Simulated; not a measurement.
{"formula": "V2Co12P7", "space_group": "P-6", "property": "relaxed structure and formation energy", "method": {"name": "r²SCAN", "program": "dft", "known_error": "On magnetic metals in our tests, it missed measured formation enthalpies by 0.08 eV per atom and volumes by 2% on average. Its competing phases and elements may have used any of our builds. Put on one zero, their energies agreed within 0.13 meV per atom in nine of ten, but about one magnetic run in fifty ended in another state."}, "notes": ["A learned potential took the relaxation's first steps, and DFT finished it. No distortion of lower symmetry was looked for, except any that an order of spins or orbitals brings, so the crystal may be unstable against one.", "The hull is built from a list of measured and predicted phases of these elements, in the same method. Most of those were relaxed by a learned potential and then loosely by DFT, which in a few left the potential's cell as it was.", "In our tests the cohesive energies of 22 transition metals missed by 0.4 eV per atom on average, and a compound carries its elements' errors in proportion.", "The states at the Fermi level are averaged over about 0.1 eV.", "A label such as V1 counts that element's sites, in the structure's order.", "The formation energy is relative to bcc V, ferromagnetic fcc Co (lower in r²SCAN than its usual form) and black P (measured enthalpies usually start from red P or else from white P, which lies higher).", "Our list of phases has no other structure of this formula, so none was compared.", "r²SCAN puts the magnetic metals Cr, Fe and Co too low in energy beside many of their compounds, so one that has been made can seem unstable, most of all where that element is among its competing phases. In our tests, the formation energies of CoSb, Co₂P, Zr₂Co, HfCo₂, FeGe, FeSi and Cr₃Si lay about 0.1 to 0.2 eV per atom above measured ones, but those of Pt's alloys with Cr or Fe (CrPt₃, FePt, FePt₃ and Fe₃Pt) lay about as far below.", "r²SCAN can give a metal moments that are too large, or that the real one lacks, and can choose the wrong order."], "values": {"formation_energy_eV_per_atom": -0.546, "energy_above_hull_meV_per_atom": 19, "cohesive_energy_eV_per_atom": 4.82, "band_gap_eV": 0.0, "states_at_fermi_level_per_eV_per_atom": 0.23, "unenhanced_sommerfeld_coefficient_mJ_per_K2_per_mol_of_atoms": 0.55, "density_g_per_cm3": 7.34, "volume_Å3_per_atom": 11.05, "magnetic_order": "ferromagnetic", "kind_of_order_is_decided_in_this_method": true, "net_moment_μB_per_formula_unit": 13.1, "dimensions_of_bonding": 3, "is_polar": false, "nearest_neighbours_Å": {"Co–P": 2.11, "V–P": 2.66}, "neighbours": {"V1": "6 P at 2.67 Å and 12 Co (6 at 2.87, 3 at 2.96 and 3 at 3.13 Å) [VP₆ trigonal prism]", "V2": "6 P at 2.66 Å and 9 Co (6 at 2.84 and 3 at 3.00 Å) [VP₆ trigonal prism]", "Co1 and Co3": "4 P at 2.11 to 2.30 Å, 5 Co at 2.44 to 2.66 Å and 3 V at 2.84 to 3.13 Å [CoP₄ tetrahedron, angles 99 to 116°]", "Co2": "4 P (1 at 2.11, 1 at 2.20 and 2 at 2.23 Å), 7 Co (1 at 2.44, 2 at 2.49 and 4 at 2.60 Å) and 1 V at 2.96 Å [CoP₄ tetrahedron, angles 100 to 116°]", "Co4": "5 P (1 at 2.29, 2 at 2.40 and 2 at 2.53 Å) and 9 Co at 2.60 to 2.85 Å", "P1": "9 Co (3 at 2.11 and 6 at 2.40 Å) [PCo₉ tricapped trigonal prism]", "P2": "7 Co (5 at 2.11 to 2.23 and 2 at 2.53 Å) and 2 V at 2.66 Å", "P3": "7 Co at 2.14 to 2.30 Å and 2 V at 2.67 Å"}, "shortest_distances_of_other_pairs_Å": {"V–V": 3.49}, "lowest_mixture_of_other_formulas": [{"formula": "Co2P", "space_group": "Fm-3m", "share_of_atoms": 0.714, "formation_energy_eV_per_atom": -0.455, "structure_is_by_analogy": true}, {"formula": "VCoP", "space_group": "Pnma", "share_of_atoms": 0.286, "formation_energy_eV_per_atom": -0.838, "structure_is_from": "the Materials Project"}], "energy_above_that_mixture_meV_per_atom": 19}, "structure": {"cell": {"a": 8.757, "c": 3.493}, "sites": [["V", "1a", 0, 0, 0], ["V", "1d", "1/3", "2/3", 0.5], ["Co", "3j", 0.0956, 0.3951, 0], ["Co", "3j", 0.3892, 0.2171, 0], ["Co", "3k", 0.0549, 0.7711, 0.5], ["Co", "3k", 0.541, 0.1172, 0.5], ["P", "1e", "2/3", "1/3", 0], ["P", "3j", 0.0902, 0.6338, 0], ["P", "3k", 0.2504, 0.0447, 0.5]], "relaxed_in": "r²SCAN", "before_relaxation": {"source": "a guess, made by putting other elements into another crystal's structure, and relaxing or resizing it with learned potentials", "space_group": "P-6", "cell": {"a": 8.775, "c": 3.466}, "sites": [["V", "1a", 0, 0, 0], ["V", "1d", "1/3", "2/3", 0.5], ["Co", "3j", 0.1012, 0.3956, 0], ["Co", "3j", 0.3883, 0.215, 0], ["Co", "3k", 0.0531, 0.7706, 0.5], ["Co", "3k", 0.5364, 0.1089, 0.5], ["P", "1e", "2/3", "1/3", 0], ["P", "3j", 0.0848, 0.6287, 0], ["P", "3k", 0.2522, 0.0431, 0.5]]}}, "notes_on_the_results": {"notes": ["Through its 6 P, each V shares faces with 2 V, edges with 12 Co, and corners with 18 Co. Through their 4 P, Co1 and Co3 each share edges with 3 V and 5 Co, and corners with 2 V and 14 Co (Co–P–Co 99 to 141°). Through its 4 P, Co2 shares edges with 1 V and 7 Co, and corners with 4 V and 12 Co (Co–P–Co 103 to 141°). Through its 5 P, Co4 shares edges with 1 V and 11 Co, and corners with 4 V and 12 Co (Co–P–Co 110 to 140°).", "The Co₂P in the mixture lies 50 meV per atom below a measured form, which is in space group Pnma (COD 9009202).", "The relaxed crystal is itself among the listed phases, one built by analogy with a form of Nb₂Co₁₂P₇."]}, "run_times": {"relaxation_and_ground_state": ["The learned potential PET-OMat, first guess at the structure, which DFT may not use (21 atoms): 8 s on 4 vCPUs (AMD EPYC).", "r²SCAN single point, 2 runs (21 atoms): 30 s (160 k-points, light settings) and 70 s (63 k-points, spin-polarised) on 4 vCPUs (Intel Xeon).", "r²SCAN single point, 31 runs (spin-polarised): from 20 s (21 atoms, 160 k-points, light settings) to 98 s (42 atoms, 80 k-points, light settings) on 16 vCPUs (Intel Xeon), summing to 25 min.", "r²SCAN relaxation, 2 runs (21 atoms, 275 k-points, spin-polarised): 97 s (7 steps) and 1.9 min (8 steps) on 16 vCPUs (Intel Xeon).", "r²SCAN single point, 8 runs (21 atoms, 160 k-points, spin-polarised, light settings): 63 s to 7.0 min each on 16 vCPUs, summing to 35 min.", "r²SCAN single point with band energies (21 atoms, 504 k-points, bands at 144 k-points, spin-polarised): 2.8 min on 16 vCPUs (Intel Xeon).", "Together these used 18 vCPU-hours."]}}